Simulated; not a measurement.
{"formula": "CsPuRuO6", "space_group": "P-1", "property": "effective masses", "method": {"name": "r²SCAN without spin–orbit coupling or phonons, as the bare bands' conductivity masses, averaged over each edge's carriers at 300 K", "program": "The DFT code and BoltzTraP2 26.3.1", "known_error": "We have no test on magnets or on f bands, whose masses depend strongly on the functional."}, "notes": ["A carrier's mass is the harmonic mean over directions.", "The distance to the next band is the least at one k-point, among the states within 0.1 eV of the edge.", "A density-of-states mass is that of one band with both spins which would hold as many carriers.", "The moments are held in their order, which a real crystal may have lost at 300 K. Another order, even of nearly the same energy, can halve or double a heavy mass.", "Values are capped at 50 mₑ. A heavier mass is only rough, and the interpolation's noise can make it far too light.", "In reality an actinide's 5f bands are much changed by spin–orbit coupling and by correlation, which are left out, so the figures for any edge that is made of them are only a rough guide.", "Coordinates of k are in the reciprocal axes of the conventional cell.", "The remaining notes are on the crystal's structure and ground state.", "The crystal's structure is within 0.1 Å of space group C2/m.", "A partly filled 5f shell has several states in r²SCAN, and a calculation can end in one that is up to 0.1 eV per atom above the lowest, with another gap and another ranking of the magnetic orders. An order of the 5f electrons can distort a crystal far more here than it really does: in our tests it strained a cubic one by 3.5%.", "r²SCAN puts the filled 5f levels of plutonium too high and the empty ones too low, so the real gap may be much wider than r²SCAN's, as it was by 1.5 to 2 eV in our tests of three dioxides.", "The ground state's two gaps alone don't show whether spin–orbit coupling has inverted the bands.", "The magnetic orders were compared without spin–orbit coupling, which is strong on Ru, and can change which is lowest.", "r²SCAN can choose the wrong magnetic order, or give one to a crystal that really has none."], "caution": "Some of these results are doubtful; see the notes after them.", "values": {"electron_mass_mₑ": 1.5, "electron_masses_by_direction_mₑ": {"at 15° from the normal to the bc plane": 0.85, "at 12° from b": 1.8, "at 10° from the normal to the ab plane": 4.6}, "electron_density_of_states_mass_mₑ": 1.1, "effective_density_of_conduction_states_at_300_K_per_cm3": 2.9e+19, "conduction_bottom_at": "zone-boundary point k = (0, 0.5, 0.5)", "distance_to_the_next_conduction_band_of_its_spin_eV": 0.11, "distance_to_the_conduction_bottom_of_the_other_spin_eV": 0.33, "hole_mass_mₑ": 1.5, "hole_masses_by_direction_mₑ": {"at 4° from c": 0.54, "at 23° from the normal to the bc plane": 9.7, "at 3° from the normal to the ac plane": "over 50"}, "hole_density_of_states_mass_mₑ": 3.6, "effective_density_of_valence_states_at_300_K_per_cm3": 1.7e+20, "valence_top_at": "Γ", "distance_to_the_next_valence_band_of_its_spin_eV": 0.25, "distance_to_the_valence_top_of_the_other_spin_eV": 0.29}, "structure": {"cell": {"a": 7.229, "b": 7.434, "c": 7.506, "alpha": 62.65, "beta": 61.34, "gamma": 60.96}, "sites": [["Cs", "2i", 0.391, 0.3523, 0.8651], ["Pu", "1a", 0, 0, 0], ["Pu", "1g", 0, 0.5, 0.5], ["Ru", "1b", 0, 0, 0.5], ["Ru", "1f", 0.5, 0, 0.5], ["O", "2i", 0.0736, 0.6932, 0.1521], ["O", "2i", 0.077, 0.6893, 0.5515], ["O", "2i", 0.0811, 0.0505, 0.2011], ["O", "2i", 0.2968, 0.9502, 0.4553], ["O", "2i", 0.3179, 0.3108, 0.4488], ["O", "2i", 0.3374, 0.9439, 0.7981]], "relaxed_in": "r²SCAN", "starting_structure": "a calculated one from the Alexandria database"}, "ground_state": {"method": "r²SCAN", "program": "dft", "energy_above_hull_meV_per_atom": 36, "magnetic_order": "ferrimagnetic"}, "notes_on_the_results": {"notes": ["Holes, whose edge lies at Γ: 0.54 mₑ at 4° from c, 9.65 at 23° from the normal to the bc plane and 53 at 3° from the normal to the ac plane, with a harmonic mean of 1.51. Their density-of-states mass, that of one band with both spins which would hold as many carriers as all their valleys do, is 3.59 mₑ. At the edge's own wavevector, the next band of its spin lies 0.45 eV lower. Among the states within 0.1 eV of the edge, that vertical distance falls to about 0.25 eV. The other spin's edge lies about 0.29 eV lower.", "HSE06 puts the valence top near k = (0.42, −0.1, 0.23), so the holes' masses may differ from these.", "The gap of these bands, 0.14 eV, is well under HSE06's, 1.51, but HSE06 can overstate the gaps of such compounds, so either may be the nearer.", "The real crystal may be a metal, without these band edges.", "The remaining notes are on the crystal's structure and ground state.", "The crystal's relaxation began in space group Imma with 18 atoms in the primitive cell, and didn't keep that symmetry.", "The ground state's moments on plutonium are the spins alone, without the orbital moments that spin–orbit coupling brings. The real moments on plutonium, and their order, may be quite different, or they may vanish."]}, "run_times": {"this_property": ["r²SCAN single point with band energies, 5 runs (18 atoms, 5×5×5 k-mesh, spin-polarised): from 1.7 min (bands at 112 k-points) to 4.8 min (bands at 320 k-points) on 16 vCPUs (Intel Xeon), summing to 18 min.", "BoltzTraP2, band interpolation and Boltzmann transport (18 atoms, 9 bands, 639 irreducible k-points): 10 s on 4 vCPUs (AMD EPYC).", "Together these used 4.7 vCPU-hours."]}}